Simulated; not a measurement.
{"formula": "KLiTe", "space_group": "P4/nmm", "property": "barrier to an ion's migration", "of": {"ion": "Li", "charge": 1, "mechanism": "interstitial", "path": "the easiest"}, "method": {"name": "r²SCAN+rVV10 in a supercell, on paths from nudged elastic bands in the learned potential PET-MAD", "program": "The DFT code, with UPET 0.3.1 and ASE 3.30 for the paths", "known_error": "For insulators' own interstitials we have compared only four barriers with measurements, and plain r²SCAN was 0.2 to 0.4 eV too low for F in three fluorites, and 0.06 for Ag in AgBr."}, "notes": ["The barrier is the least energy, above the lowest form of one isolated interstitial, at which the hops that were found join into an endless path. The energy to make the interstitial, its binding to other defects, and zero-point motion are left out.", "The supercell has 48 atoms and repeats every 12.3 Å, with the crystal's lattice held. The interstitial is made by adding Li⁺, against a uniform background charge, so no polaron goes with it.", "The potential's own figures, the hops' lengths, the neighbours at the saddle and the size corrections come from structures that the learned potential PET-MAD relaxed and DFT didn't. The potential was trained on r²SCAN, and has no notion of charge.", "Each energy has its own size correction, for the strain between the defect and its periodic copies, which the potential finds in a cell of 288 atoms.", "The search follows a limited number of forms and hops, and can miss a lower path.", "Fixed settings of the search for hops, unless a run says otherwise: BFGS relaxes the defect's forms to 0.015 eV/Å or for 150 steps, whichever comes first. Each hop is first relaxed halfway along, in up to 5 of the roomiest ways past the atoms in between. Only hops that may bear on a barrier, and a few more, get a band, by one of those ways. Another way gets one only if its middle lies below that band's top, so a lower way can be missed. A band starts with 5 to 9 images between its ends, and has springs of 1 eV/Å² and the improved tangent. FIRE moves it to 0.3 eV/Å or for 25 steps, and then, with its top image climbing and looser limits for the others, to 0.04 eV/Å or for 80 steps. A band that passes a resting place is split there. A top image that hasn't settled is then moved on its own, by BFGS. A hop is given up if its ends relax to other places, if over 0.12 eV/Å is left on its top image, or if an atom jumps over 2.2 Å between images. In a larger cell BFGS relaxes each form and saddle to 0.01 eV/Å or for 110 steps, with a saddle kept from moving along its unstable mode, or along its band if none is found. It counts as lost there if its fastest atom's distance to one of its 4 nearest neighbours changes by over 0.3 Å. Any band still running 120 minutes into the search is stopped, and so is any relaxation at 180 minutes.", "Fixed settings of the denser bands in PET-MAD: up to 12 hops that still have no saddle, and may decide the easiest path or the barrier that was asked for, get such bands from two starts, and keep the lower. Those have 7 to 35 images between their ends, whatever number the run has set, and springs of 5 eV/Å². FIRE moves them whole for up to 250 steps, and only then do their top images climb, by BFGS. They are given up 220 minutes into the search, and in this potential the search's other two limits on time are 180 minutes longer than usual.", "Fixed settings of DFT's correction of a hop: it takes up to 10 quasi-Newton steps, which start from the potential's force constants and move no atom over 0.2 Å. They end once the next is predicted to change the energy by under 0.02 eV, or 0.06 after the last that is allowed, and that change is added. A saddle whose first forces reach 0.15 eV/Å (rms) is also tested by a step off it, if any step is left.", "The values leave out spin–orbit coupling.", "The remaining notes are on the crystal's structure and ground state.", "The gap in r²SCAN+rVV10 is typically 20 to 30% too narrow, by our tests.", "With spin–orbit coupling a gap in r²SCAN+rVV10 is usually too narrow, so it needn't be nearer the real one than the gap without."], "caution": "The crystal's structure or ground state is in some doubt; see the notes after the results.", "values": {"barrier_eV": 0.4, "path_crosses_the_crystal": "in the ab plane", "hops_calculated_in_DFT": [{"between": "form B and form B", "atoms_move_by_Å": [1.75, 1.75], "saddle_above_the_lowest_form_eV": 0.37}, {"between": "form B and form B", "length_Å": 1.26, "direction": "along ⟨110⟩", "saddle_above_the_lowest_form_eV": 0.4}, {"between": "form B and form B", "atoms_move_by_Å": [2.71, 1.75], "saddle_above_the_lowest_form_eV": 0.4}], "energy_above_the_lowest_form_eV": {"form A": 0.0, "form B": 0.35}, "neighbours_of_the_moving_ion": {"at_the_limiting_saddle": "2 Te at 2.59 to 2.71 Å, 1 K at 2.63 Å and 2 Li at 2.50 Å", "nearest_other_atom_there": "Li at 3.04 Å", "nearest_Te_there_had_they_not_moved": "2.43 to 2.86 Å"}, "size_correction_in_the_barrier_eV": 0.02, "by_the_learned_potential_alone": {"barrier_eV": 0.3, "energies_along_the_limiting_hop_without_size_correction_eV": [0.22, 0.24, 0.27, 0.28, 0.27, 0.24, 0.22], "limiting_hop_bows_by_Å": 0.0}}, "structure": {"origin_choice": 2, "cell": {"a": 4.806, "c": 7.647}, "sites": [["K", "2c", 0.25, 0.25, 0.3355], ["Li", "2a", 0.75, 0.25, 0], ["Te", "2c", 0.25, 0.25, 0.7999]], "relaxed_in": "r²SCAN+rVV10", "starting_structure": "a measured one from the Crystallography Open Database"}, "ground_state": {"method": "r²SCAN+rVV10", "program": "dft", "energy_above_hull_meV_per_atom": 0, "magnetic_order": "none"}, "notes_on_the_results": {"notes": ["As the potential relaxes it, without DFT, the interstitial can rest in several forms. Form A is at (0.25, 0.75, 0.50), with 4 Te at 3.02 to 3.06 Å and 4 K at 3.06 Å. Form B, which is 0.25 eV higher, is at (0.06, 0.25, 0.12), with 3 Te at 2.63 to 2.73 Å, 1 K at 2.66 Å and 1 Li at 2.28 Å.", "The search found no way from form A onto the endless path that is as low as the path itself, whose forms lie about 0.4 eV or more above that one. That difference is part of the barrier, which therefore suits interstitials that have had time to settle among their forms. One that is already on the path moves more easily. For the lowest interstitial, the limiting saddle, the other form and the other saddles, DFT's energy is that of a structure which the potential relaxed and DFT didn't, since DFT's forces on it were already small.", "On the potential's interstitial and saddle, r²SCAN+rVV10 found forces of 0.01 eV/Å (rms), for which the change from relaxing, under 0.02 eV, was only estimated.", "Of 22 candidate hops, the potential has a finished band for 18. The search dropped 3 of the 22 beforehand, for lying over about 5 eV halfway or for sliding to another resting place. With no correction for the cell's size, it has the limiting hop's top at 0.28 eV. The lowest hops that this calculation left to the potential are one from form B to form B, in which 2 atoms move together, by 1.75 and 1.75 Å, with its top at 0.32 eV; one from form A to form B, of 3.27 Å in the bc plane, at 0.45 eV; one from form A to form A, of 3.39 Å along ⟨110⟩, at 0.47 eV. Those with no finished band include one from form B to form B, of 3.05 Å, whose roughly relaxed middle lies at 0.78 eV.", "Joining hops into one network in all three directions takes 0.58 eV, by a calculation that rests partly on structures which only the potential relaxed.", "In the supercell the potential has 0.28 eV for the saddle that limits its own easiest path, and on the same structures, with no atom moved, a second potential, PET-OMat, has 0.28 eV.", "The remaining notes are on the crystal's structure and ground state.", "Learned potentials relaxed some other structures of this formula and put them higher, and DFT didn't calculate them, so one may still be lower."]}, "run_times": {"this_property": ["The learned potential PET-MAD, relaxations and nudged elastic bands for an interstitial's hops, then single points of the smaller cell in PET-OMat (49 atoms, at least 18 paths, minima and saddles relaxed again with 289 atoms): 4.6 min on 16 vCPUs (Intel Xeon).", "The learned potential PET-MAD, finite-difference Hessian to precondition DFT's steps, 5 runs (49 atoms): 35 to 45 s each on 4 vCPUs (AMD EPYC), summing to 3.4 min.", "r²SCAN+rVV10 single point, 5 runs (49 atoms, 1 k-point, charged cell): 18 to 21 s each on 4 vCPUs (AMD EPYC), summing to 1.7 min.", "Together these used 94 vCPU-minutes."]}}